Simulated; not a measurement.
{"formula": "Cr2Mn3Al", "space_group": "P4/mmm", "property": "magnetic moments under pressure", "method": {"name": "r²SCAN, from cells of slightly less and more volume with the shape and atoms relaxed, at 0 K", "program": "dft", "known_error": "In our tests of r²SCAN on three strongly magnetic metals, the net moment's fall with pressure was within 12% of the measured one in two of them, but three times too small in YFe₂, and in 29 crystals whose d ln m/d ln V was 1 or more, another meta-GGA found no magnetic order in half, and typically differed by a factor of two in the rest."}, "notes": ["r²SCAN can give V, Cr or Mn moments that are too large, or that the real metal lacks, and may then make it far too soft. In one test, on ten metals in which a third or more of the atoms were of those elements and had at least 1 μB, three bulk moduli were 24 to 43% below the measured ones, and the rest within 18%.", "The remaining notes are on the crystal's structure and ground state.", "r²SCAN puts the magnetic metals Cr, Fe and Co too low in energy beside many of their compounds, so one that has been made can seem unstable, most of all where that element is among its competing phases.", "r²SCAN can give a metal moments that are too large, or that the real one lacks, and can choose the wrong order.", "r²SCAN's large moments on Cr or Mn made several metals' volumes over 5% too large in our tests."], "caution": "Some of these results are doubtful; see the notes after them.", "structure": {"cell": {"a": 3.083, "c": 8.984}, "sites": [["Cr", "2g", 0, 0, 0.1684], ["Mn", "1c", 0.5, 0.5, 0], ["Mn", "2h", 0.5, 0.5, 0.3278], ["Al", "1b", 0, 0, 0.5]], "relaxed_in": "r²SCAN", "starting_structure": "a calculated one from the Alexandria database"}, "values": {"log_moment_slope_with_log_volume": 0.98, "hydrostatic_bulk_modulus_GPa": 78.6}, "ground_state": {"method": "r²SCAN", "program": "dft", "energy_above_hull_meV_per_atom": 44, "magnetic_order": "ferrimagnetic"}, "notes_on_the_results": {"notes": ["With 2% less and more volume (steps of 0.02 in ln V), and the shape and atoms relaxed, in the same magnetic order, the pressure changes by +1.58 and −1.56 GPa, which is a bulk modulus of 78.6 GPa. Each 1% of volume changes a by 0.36% and c by 0.27%.", "The integral of the spin density's size, which is 3.01 μB per atom, changes by −2.06% when squeezed and by +1.86% when stretched, so d ln m/d ln V is 0.98. The net moment changes by +0.060 and −0.053 μB per formula unit.", "In this method a strain lowers the structure's energy, so it is mechanically unstable, and these results are for it with its symmetry kept."]}, "run_times": {"this_property": ["r²SCAN relaxation in a fixed cell, 7 runs (6 atoms, 1,014 k-points, spin-polarised): from 9 s (1 step) to 15 s (4 steps) on 16 vCPUs (AMD EPYC), summing to 80 s."]}}